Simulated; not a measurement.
{"series": "Responses to fields and strains: AlN with n In on cation sites, in a cell of 48 formula units, as a film at +3% strain", "what_changes": "the number n", "about": "These values are gathered from the members' own records, and the series may have further members that aren't given here. A pair of members is compared in the methods that have both. The methods disagree on it if two put it in opposite orders, each by more than any stated margin, and it's otherwise too close to tell if one is within that margin. Signs are counted likewise. A percentage is null where the mean size is within the margin. Agreement between methods doesn't show that they're right.", "quantities": [{"quantity": "the wurtzite phase's static permittivity along c", "methods_and_checks": ["DFT, for one domain at 0 K, from structures that the learned potential PET-MAD proposed. Each functional has its own relaxations. Against measurements, the static permittivity of stress-free cells in r²SCAN+rVV10 had errors of −35 to +15% (9 values) in AlN and its alloys."], "members": [{"member": "n = 0 (Al48N48)", "r²SCAN+rVV10": 9.77, "r²SCAN": 9.76, "PBEsol": 10.56, "LDA": 10.27}, {"member": "n = 4 (Al44In4N48)", "r²SCAN+rVV10": 10.12, "r²SCAN": 10.12, "PBEsol": 10.9, "LDA": 10.59}, {"member": "n = 8 (Al40In8N48)", "r²SCAN+rVV10": 10.46, "r²SCAN": 10.47, "PBEsol": 11.24, "LDA": 10.89}, {"member": "n = 16 (Al32In16N48)", "r²SCAN+rVV10": 11.22, "r²SCAN": 11.24, "PBEsol": 12.04, "LDA": 11.61}], "agreement": {"margin": 0.05, "all methods": {"on_each_member's_sign": {"agree": 4, "disagree": 0}, "on_each_pair's_order": {"agree": 6, "disagree": 0}}, "r²SCAN against r²SCAN+rVV10": {"on_each_member's_sign": {"agree": 4, "disagree": 0}, "on_each_pair's_order": {"agree": 6, "disagree": 0}, "mean_difference": 0.005, "mean_absolute_difference_as_percent_of_the_mean_size": 0.1, "mean_absolute_difference_in_changes_between_members_as_percent_of_their_mean_size": 2.1}, "PBEsol against r²SCAN+rVV10": {"on_each_member's_sign": {"agree": 4, "disagree": 0}, "on_each_pair's_order": {"agree": 6, "disagree": 0}, "mean_difference": 0.792, "mean_absolute_difference_as_percent_of_the_mean_size": 7.6, "mean_absolute_difference_in_changes_between_members_as_percent_of_their_mean_size": 2.8}, "LDA against r²SCAN+rVV10": {"on_each_member's_sign": {"agree": 4, "disagree": 0}, "on_each_pair's_order": {"agree": 6, "disagree": 0}, "mean_difference": 0.447, "mean_absolute_difference_as_percent_of_the_mean_size": 4.3, "mean_absolute_difference_in_changes_between_members_as_percent_of_their_mean_size": 7.9}}}, {"quantity": "the wurtzite phase's e33, in C/m²", "methods_and_checks": ["DFT, for one domain at 0 K, from structures that the learned potential PET-MAD proposed. Each functional has its own relaxations. Against measurements, the constants e of stress-free cells in r²SCAN+rVV10 had errors of −13 to +24% (14 values) in AlN and its alloys."], "members": [{"member": "n = 0 (Al48N48)", "r²SCAN+rVV10": 2.13, "r²SCAN": 2.08, "PBEsol": 2.25, "LDA": 2.32}, {"member": "n = 4 (Al44In4N48)", "r²SCAN+rVV10": 2.04, "r²SCAN": 1.98, "PBEsol": 2.13, "LDA": 2.19}, {"member": "n = 8 (Al40In8N48)", "r²SCAN+rVV10": 1.95, "r²SCAN": 1.89, "PBEsol": 2.0, "LDA": 2.06}, {"member": "n = 16 (Al32In16N48)", "r²SCAN+rVV10": 1.87, "r²SCAN": 1.81, "PBEsol": 1.87, "LDA": 1.93}], "agreement": {"margin": 0.015, "all methods": {"on_each_member's_sign": {"agree": 4, "disagree": 0}, "on_each_pair's_order": {"agree": 6, "disagree": 0}}, "r²SCAN against r²SCAN+rVV10": {"on_each_member's_sign": {"agree": 4, "disagree": 0}, "on_each_pair's_order": {"agree": 6, "disagree": 0}, "mean_difference": -0.0575, "mean_absolute_difference_as_percent_of_the_mean_size": 2.9, "mean_absolute_difference_in_changes_between_members_as_percent_of_their_mean_size": 3.4}, "PBEsol against r²SCAN+rVV10": {"on_each_member's_sign": {"agree": 4, "disagree": 0}, "on_each_pair's_order": {"agree": 6, "disagree": 0}, "mean_difference": 0.065, "mean_absolute_difference_as_percent_of_the_mean_size": 3.3, "mean_absolute_difference_in_changes_between_members_as_percent_of_their_mean_size": 46.0}, "LDA against r²SCAN+rVV10": {"on_each_member's_sign": {"agree": 4, "disagree": 0}, "on_each_pair's_order": {"agree": 6, "disagree": 0}, "mean_difference": 0.127, "mean_absolute_difference_as_percent_of_the_mean_size": 6.4, "mean_absolute_difference_in_changes_between_members_as_percent_of_their_mean_size": 49.4}}}, {"quantity": "the wurtzite phase's d33 with its plane clamped, in pm/V", "methods_and_checks": ["DFT, for one domain at 0 K, from structures that the learned potential PET-MAD proposed. Each functional has its own relaxations. Against measurements, the constants d of stress-free cells in r²SCAN+rVV10 had errors of −22 to +28% (9 values) in AlN and its alloys."], "members": [{"member": "n = 0 (Al48N48)", "r²SCAN+rVV10": 7.27, "r²SCAN": 7.08, "PBEsol": 8.55, "LDA": 8.44}, {"member": "n = 4 (Al44In4N48)", "r²SCAN+rVV10": 7.1, "r²SCAN": 6.86, "PBEsol": 8.09, "LDA": 7.95}, {"member": "n = 8 (Al40In8N48)", "r²SCAN+rVV10": 6.86, "r²SCAN": 6.65, "PBEsol": 7.62, "LDA": 7.47}, {"member": "n = 16 (Al32In16N48)", "r²SCAN+rVV10": 7.1, "r²SCAN": 6.87, "PBEsol": 7.56, "LDA": 7.38}], "agreement": {"margin": 0.05, "all methods": {"on_each_member's_sign": {"agree": 4, "disagree": 0}, "on_each_pair's_order": {"agree": 4, "disagree": 1, "too_close_to_tell": 1}}, "r²SCAN against r²SCAN+rVV10": {"on_each_member's_sign": {"agree": 4, "disagree": 0}, "on_each_pair's_order": {"agree": 5, "disagree": 0, "too_close_to_tell": 1}, "mean_difference": -0.217, "mean_absolute_difference_as_percent_of_the_mean_size": 3.1, "mean_absolute_difference_in_changes_between_members_as_percent_of_their_mean_size": 13.8}, "PBEsol against r²SCAN+rVV10": {"on_each_member's_sign": {"agree": 4, "disagree": 0}, "on_each_pair's_order": {"agree": 4, "disagree": 1, "too_close_to_tell": 1}, "mean_difference": 0.873, "mean_absolute_difference_as_percent_of_the_mean_size": 12.3, "mean_absolute_difference_in_changes_between_members_as_percent_of_their_mean_size": 218.7}, "LDA against r²SCAN+rVV10": {"on_each_member's_sign": {"agree": 4, "disagree": 0}, "on_each_pair's_order": {"agree": 4, "disagree": 1, "too_close_to_tell": 1}, "mean_difference": 0.728, "mean_absolute_difference_as_percent_of_the_mean_size": 10.3, "mean_absolute_difference_in_changes_between_members_as_percent_of_their_mean_size": 236.6}}}, {"quantity": "the wurtzite phase's thickness coupling kt², in %", "methods_and_checks": ["DFT, for one domain at 0 K, from structures that the learned potential PET-MAD proposed. Each functional has its own relaxations. Against measurements, the coupling of stress-free cells in r²SCAN+rVV10 had errors of −4 to +94% (7 values) in AlN and its alloys."], "members": [{"member": "n = 0 (Al48N48)", "r²SCAN+rVV10": 15.2, "r²SCAN": 14.6, "PBEsol": 17.1, "LDA": 17.7}, {"member": "n = 4 (Al44In4N48)", "r²SCAN+rVV10": 13.9, "r²SCAN": 13.2, "PBEsol": 15.2, "LDA": 15.7}, {"member": "n = 8 (Al40In8N48)", "r²SCAN+rVV10": 12.6, "r²SCAN": 11.9, "PBEsol": 13.3, "LDA": 13.8}, {"member": "n = 16 (Al32In16N48)", "r²SCAN+rVV10": 11.8, "r²SCAN": 11.1, "PBEsol": 11.7, "LDA": 12.2}], "agreement": {"margin": 0.15, "all methods": {"on_each_member's_sign": {"agree": 4, "disagree": 0}, "on_each_pair's_order": {"agree": 6, "disagree": 0}}, "r²SCAN against r²SCAN+rVV10": {"on_each_member's_sign": {"agree": 4, "disagree": 0}, "on_each_pair's_order": {"agree": 6, "disagree": 0}, "mean_difference": -0.675, "mean_absolute_difference_as_percent_of_the_mean_size": 5.0, "mean_absolute_difference_in_changes_between_members_as_percent_of_their_mean_size": 2.6}, "PBEsol against r²SCAN+rVV10": {"on_each_member's_sign": {"agree": 4, "disagree": 0}, "on_each_pair's_order": {"agree": 6, "disagree": 0}, "mean_difference": 0.95, "mean_absolute_difference_as_percent_of_the_mean_size": 7.5, "mean_absolute_difference_in_changes_between_members_as_percent_of_their_mean_size": 57.4}, "LDA against r²SCAN+rVV10": {"on_each_member's_sign": {"agree": 4, "disagree": 0}, "on_each_pair's_order": {"agree": 6, "disagree": 0}, "mean_difference": 1.47, "mean_absolute_difference_as_percent_of_the_mean_size": 11.0, "mean_absolute_difference_in_changes_between_members_as_percent_of_their_mean_size": 60.0}}}, {"quantity": "the wurtzite phase's C33, in GPa", "methods_and_checks": ["DFT, for one domain at 0 K, from structures that the learned potential PET-MAD proposed. Each functional has its own relaxations. Against measurements, the stiffness of stress-free cells in r²SCAN+rVV10 had errors of −16 to +14% (19 values) in AlN and its alloys."], "members": [{"member": "n = 0 (Al48N48)", "r²SCAN+rVV10": 293.0, "r²SCAN": 294.0, "PBEsol": 264.0, "LDA": 275.0}, {"member": "n = 4 (Al44In4N48)", "r²SCAN+rVV10": 288.0, "r²SCAN": 289.0, "PBEsol": 263.0, "LDA": 276.0}, {"member": "n = 8 (Al40In8N48)", "r²SCAN+rVV10": 284.0, "r²SCAN": 284.0, "PBEsol": 262.0, "LDA": 275.0}, {"member": "n = 16 (Al32In16N48)", "r²SCAN+rVV10": 264.0, "r²SCAN": 264.0, "PBEsol": 248.0, "LDA": 262.0}], "agreement": {"margin": 1.5, "all methods": {"on_each_member's_sign": {"agree": 4, "disagree": 0}, "on_each_pair's_order": {"agree": 3, "disagree": 0, "too_close_to_tell": 3}}, "r²SCAN against r²SCAN+rVV10": {"on_each_member's_sign": {"agree": 4, "disagree": 0}, "on_each_pair's_order": {"agree": 6, "disagree": 0}, "mean_difference": 0.5, "mean_absolute_difference_as_percent_of_the_mean_size": 0.2, "mean_absolute_difference_in_changes_between_members_as_percent_of_their_mean_size": 4.4}, "PBEsol against r²SCAN+rVV10": {"on_each_member's_sign": {"agree": 4, "disagree": 0}, "on_each_pair's_order": {"agree": 4, "disagree": 0, "too_close_to_tell": 2}, "mean_difference": -23.0, "mean_absolute_difference_as_percent_of_the_mean_size": 8.1, "mean_absolute_difference_in_changes_between_members_as_percent_of_their_mean_size": 46.2}, "LDA against r²SCAN+rVV10": {"on_each_member's_sign": {"agree": 4, "disagree": 0}, "on_each_pair's_order": {"agree": 3, "disagree": 0, "too_close_to_tell": 3}, "mean_difference": -10.2, "mean_absolute_difference_as_percent_of_the_mean_size": 3.6, "mean_absolute_difference_in_changes_between_members_as_percent_of_their_mean_size": 56.0}}}]}